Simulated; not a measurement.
{"formula": "SiC", "space_group": "F-43m", "property": "the electronic and static permittivities, Born charges and optical vibrations at Γ", "method": {"name": "the dielectric response, starting from the crystal as relaxed in r²SCAN+rVV10", "program": "our DFT code", "run_in": "r²SCAN+rVV10", "as_run": ["Our DFT code calculated the response to a field by perturbation theory in r²SCAN, and the vibrations at Γ from displacements in r²SCAN+rVV10, for the relaxed crystal."], "by_quantity": ["birefringence: r²SCAN, of the electrons alone, at long wavelengths; in size", "electronic permittivity: r²SCAN", "refractive index: r²SCAN, of the electrons alone, at long wavelengths"], "in_general": "Perturbation theory gives the electronic permittivity and, except in most magnets, the Born charges. Where it can't take the ground state's functional, another stands in. Harmonic vibrations give the ions' part. Against measurements, r²SCAN's electronic permittivity was typically 5% off (HSE06's 2%), at worst 31% high or 66% low, and the top frequency 3%. Across 120 crystals, r²SCAN's static permittivity was typically 4% off below 20, and 21% above. Our DFT code gives the electrons' response and force constants. A repeat uses VASP. Our own scripts take slopes where runs give only forces or Berry phases, impose symmetry and sum rules, find the modes, and apply Gonze and Lee's formulas."}, "notes": ["Our DFT code calculated the response to a field by perturbation theory in r²SCAN, and the vibrations at Γ from displacements in r²SCAN+rVV10, for the relaxed crystal."], "structure": {"cell": {"a": 4.352}, "sites": [["Si", "4a", 0, 0, 0], ["C", "4c", 0.25, 0.25, 0.25]], "relaxed_in": "r²SCAN+rVV10", "starting_structure": "a measured one from the Crystallography Open Database"}, "values": {"electronic_permittivity": "6.51 (in r²SCAN)", "static_permittivity": 9.8, "refractive_index": "2.552 (in r²SCAN)", "birefringence": "0 (in r²SCAN)", "lowest_optical_vibration_at_Γ_in_cm⁻¹": 801, "highest_vibration_at_Γ_without_the_longitudinal_shift_in_cm⁻¹": 801, "highest_vibration_at_Γ_with_the_longitudinal_shift_in_cm⁻¹": 982}, "notes_on_the_results": {"notes": ["Electronic permittivity ε∞, with the ions held: 6.51. Well below the gap and above the vibrations, the mean gives a refractive index of 2.552.", "Born charges in e, as means over directions: Si +2.72, C −2.72.", "Static permittivity, with the ions free and the cell held: 9.79. The ions' part comes from the vibration at 801 cm⁻¹, whose kinetic energy is 70% C and 30% Si.", "Optical vibrations at Γ, without the longitudinal shift, in cm⁻¹: 801* (×3). Those marked * are infrared-active. With the field that a long polar wave brings, the highest frequency in any direction is 982 cm⁻¹."]}, "run_times": {"this_calculation": ["Our DFT code, r²SCAN+rVV10 finite-difference Γ-point phonons with their ground state (2 atoms, 432 k-points): 7 s on 4 vCPUs (Intel Xeon).", "Our DFT code, r²SCAN DFPT permittivity and Born charges with their ground state (2 atoms, 432 k-points, 576-point k-mesh for the field's response in a reduced basis): 19 s on 4 vCPUs (Intel Xeon).", "Together these used 1.7 vCPU-minutes."]}}